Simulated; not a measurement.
{"formula": "Al4(P2S6)3", "space_group": "C2", "property": "Seebeck coefficient against doping and temperature", "of": {"carriers": "electrons"}, "method": {"name": "Boltzmann equation at a constant relaxation time, on HSE06's bands with spin–orbit coupling, as our own script fitted them to its levels and r²SCAN's", "program": "The DFT code and BoltzTraP2 26.3.1", "known_error": "In our only tests with gaps over 1 eV in r²SCAN, on three oxides and TiCoSb, whose gaps reach 2.2 eV, it fell short of all 14 measured coefficients, typically by a third. Our checks add no k-points between the lines that a note describes, so a value can occasionally be off by several times what they show, above all where many bands cross near an edge, as in a supercell."}, "notes": ["Each mass is that of one parabolic band with as many electrons and the same conductivity or Seebeck coefficient.", "While one sign of carrier conducts, the coefficient depends on how the relaxation time changes with energy, and not on its length. The second set of values has scattering in proportion to the density of states, which in doped crystals missed measurements by more, nearly always falling short, and sometimes had the wrong sign.", "The highest power factor is sought among the dopings of 10¹⁷ to 10²¹ per cm³ that give the coefficient the carriers' own sign, and leave the Fermi level within 0.5 eV of the gap.", "Doping only moves the Fermi level in the static crystal's bands, which is crude at 10²¹ per cm³. Phonon drag and polarons are left out, and whether the crystal can be so doped or so heated isn't calculated.", "The remaining notes are on the crystal's structure and ground state.", "The gap in r²SCAN+rVV10 is typically 20 to 30% too narrow, by our tests."], "caution": "Some of these results are doubtful; see the notes after them.", "values": {"net_doping_per_cm3": [1e+18, 1e+19, 1e+20, 1e+21], "seebeck_coefficient_microvolt_per_K": {"300 K": [-552, -356, -174, -48], "600 K": [-648, -450, -257, -93], "900 K": [-700, -501, -305, -126]}, "seebeck_coefficient_with_scattering_by_density_of_states_microvolt_per_K": {"300 K": [-487, -292, -123, -24], "600 K": [-589, -391, -203, -51], "900 K": [-643, -445, -251, -79]}, "seebeck_coefficient_by_axis_microvolt_per_K": {"best conducting": {"300 K": [-543, -347, -168, -47], "600 K": [-642, -445, -253, -92], "900 K": [-696, -498, -303, -125]}, "second": {"300 K": [-564, -367, -183, -50], "600 K": [-656, -458, -263, -95], "900 K": [-705, -507, -310, -128]}, "third": {"300 K": [-556, -358, -165, -32], "600 K": [-626, -428, -232, -66], "900 K": [-670, -472, -275, -97]}}, "conductivity_over_relaxation_time_1e18_per_ohm_m_s": {"300 K": [0.039, 0.39, 3.8, 33], "600 K": [0.036, 0.36, 3.5, 31], "900 K": [0.033, 0.33, 3.2, 28]}, "conductivity_over_relaxation_time_by_axis_1e18_per_ohm_m_s": {"best conducting": {"300 K": [0.064, 0.64, 6.0, 48], "600 K": [0.055, 0.55, 5.4, 45], "900 K": [0.049, 0.49, 4.8, 42]}, "second": {"300 K": [0.05, 0.5, 5.1, 47], "600 K": [0.049, 0.49, 4.9, 45], "900 K": [0.046, 0.46, 4.6, 41]}, "third": {"300 K": [0.0042, 0.042, 0.42, 2.4], "600 K": [0.0035, 0.035, 0.34, 2.2], "900 K": [0.0028, 0.028, 0.27, 1.9]}}, "fermi_level_above_the_conduction_band_bottom_eV": {"300 K": [-0.1, -0.04, 0.04, 0.21], "600 K": [-0.26, -0.14, -0.01, 0.19], "900 K": [-0.44, -0.26, -0.07, 0.17]}, "conductivity_mass_in_electron_masses": {"300 K": [0.71, 0.72, 0.74, 0.86], "600 K": [0.78, 0.78, 0.8, 0.91], "900 K": [0.86, 0.86, 0.87, 0.99]}, "seebeck_mass_in_electron_masses": {"300 K": [1.6, 1.6, 1.6, 1.6], "600 K": [1.7, 1.7, 1.7, 1.6], "900 K": [1.6, 1.6, 1.6, 1.6]}, "highest_power_factor_over_relaxation_time_1e10_W_per_m_K2_s": {"300 K": 12, "600 K": 31, "900 K": 48}, "doping_at_that_power_factor_per_cm3": {"300 K": 2e+20, "600 K": 4e+20, "900 K": 6e+20}, "seebeck_coefficient_at_that_power_factor_microvolt_per_K": {"300 K": -131, "600 K": -149, "900 K": -162}, "gap_of_these_bands_eV": 3.2}, "structure": {"cell": {"a": 17.579, "b": 10.152, "c": 6.72, "beta": 106.93}, "sites": [["Al", "2a", 0, 0, 0], ["Al", "2a", 0, 0.3489, 0], ["Al", "4c", 0.1741, 0.5222, 0.0011], ["P", "4c", 0.015, 0.6827, 0.1686], ["P", "4c", 0.1462, 0.1757, 0.8327], ["P", "4c", 0.1881, 0.1874, 0.1693], ["S", "4c", 0.08, 0.8466, 0.2535], ["S", "4c", 0.0773, 0.0158, 0.7556], ["S", "4c", 0.0784, 0.1773, 0.2327], ["S", "4c", 0.0853, 0.5127, 0.2326], ["S", "4c", 0.087, 0.6712, 0.7557], ["S", "4c", 0.0859, 0.3555, 0.7675], ["S", "4c", 0.246, 0.3584, 0.2469], ["S", "4c", 0.2467, 0.1782, 0.7478], ["S", "4c", 0.2485, 0.5214, 0.7483]], "relaxed_in": "r²SCAN+rVV10", "starting_structure": "a calculated one from the Materials Project"}, "ground_state": {"method": "r²SCAN+rVV10", "program": "dft", "energy_above_hull_meV_per_atom": 0, "magnetic_order": "none"}, "notes_on_the_results": {"notes": ["The bands are r²SCAN's, corrected by a fit to HSE06's own levels at 34 k-points. Near the edges the fit misses a point that is left out of it by about 2 meV, on average.", "The bands have a gap of 3.20 eV, against a gap of 2.56 eV in r²SCAN with spin–orbit coupling.", "Within 0.3 eV of their bottom, the conduction bands have minima at the zone-boundary point k = (0, 0, 0.5) (one valley), at the zone-boundary point k = (0, 0, 0.5) (one valley, 0.03 eV higher) and at Γ (one valley, 0.19 eV higher). Here k is in the reciprocal axes of the conventional cell. Valleys with a barrier of under 15 meV between them count as one. Where two bands cross, the interpolation can make the crossing look like a valley.", "The sums count the calculated bands' states within 1.2 eV of the band edges, with BoltzTraP2's limit on the Fermi function's argument (fd._FD_XMAX) set to 60. For the second set, our script finds the mean squared velocity at each energy in bins of 0.005 meV, on up to eight randomly shifted k-meshes.", "BoltzTraP2 interpolated the bands from 3,244 k-points that symmetry leaves distinct, and misses further points near the edges by about 1 meV. The crystal's lattice planes lie up to 8.7 Å apart, so each k-point near a band edge was put on a line of 16 across the zone, at right angles to those planes. As a check, the sums were repeated with lines of half as many, with other random shifts. That changes the given tables of Seebeck coefficients and conductivities by 1% or less, with a coefficient's size taken as at least 86 μV/K and at most 500.", "The values without an axis are for grains of all orientations side by side. In so low a symmetry the axes are the conductivity's principal ones, which are found anew at each doping and temperature. It can conduct under 5% as well along the third as it does at best, so the coefficient there is of little use."]}, "run_times": {"this_property": ["r²SCAN single point (28 atoms, 24 k-points): 21 s on 4 vCPUs (AMD EPYC).", "r²SCAN single point (28 atoms, 60 k-points): 12 s on 16 vCPUs (AMD EPYC).", "r²SCAN single point with band energies, 2 runs (28 atoms, 24 k-points): 12 s (bands at 17 k-points) and 31 s (bands at 67 k-points) on 16 vCPUs (AMD EPYC).", "r²SCAN+SOC single point with band energies, 7 runs (28 atoms, 24 k-points): from 21 s (bands at 4 k-points) to 1.9 min (bands at 66 k-points) on 16 vCPUs (AMD EPYC), summing to 7.7 min.", "Gaussian-process model of a hybrid's correction to the bands, 3 runs: 2 to 3 s each on 4 vCPUs, summing to 7 s.", "HSE06+SOC single point with band energies, 3 runs (28 atoms, 9 k-points, light settings): from 2.6 min to 3.0 min (both of those: bands at 9 k-points) on 32 vCPUs (AMD EPYC), summing to 8.5 min.", "r²SCAN+SOC single point with band energies, 33 runs (28 atoms, 24 k-points): from 1.9 min (bands at 92 k-points) to 17 min (bands at 91 k-points) on 16 vCPUs (Intel Xeon), summing to 2.5 h.", "BoltzTraP2, band interpolation and Boltzmann transport, 2 runs (28 atoms, 40 bands): 41 s (1,540 irreducible k-points) and 87 s (3,244 irreducible k-points) on 4 vCPUs (AMD EPYC).", "BoltzTraP2, band interpolation and search for valleys (28 atoms, 40 bands, 241 irreducible k-points): 4 s on 4 vCPUs (AMD EPYC).", "Together these used 47 vCPU-hours."]}}